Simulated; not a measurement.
{"formula": "Pt2NiSn", "space_group": "I4/mmm", "property": "electric field gradients and quadrupole couplings", "method": {"name": "r²SCAN", "program": "our DFT code", "known_error": "These runs use our DFT code's usual PAW data, as the ground state did."}, "notes": ["The gradients are for atoms at rest. Vzz is the tensor's principal value of largest size. A coupling is the size of eQVzz/h, for the isotope's tabulated quadrupole moment Q (Stone, IAEA, INDC(NDS)-0833, 2021).", "Spin–orbit coupling is left out, which can move the gradients at and beside Pt and Sn. In our tests it moved some heavy elements' by next to nothing, and Bi's in Bi₂Se₃ by over half.", "We haven't compared a gradient at Pt with measurement, so the known error doesn't cover it.", "The gradients are those of the magnetic state, whose order, uneven filling of the orbitals or slight distortion can give a site a gradient or an asymmetry that the structure's symmetry forbids. Where it makes a site's atoms differ, the largest is given. An NQR line leaves out the hyperfine field of that order, which would split it."], "caution": "Some of these results are doubtful; see the notes after them.", "values": {"sites": {"Pt": {"Vzz_1e21_V_per_m2": 12.5, "asymmetry": 0.0, "Vzz_axis": "along c"}, "Ni": {"Vzz_1e21_V_per_m2": -2.63, "asymmetry": 0.0, "isotope": "61Ni", "quadrupole_coupling_size_MHz": 10.3, "highest_NQR_line_MHz": 5.16}, "Sn": {"Vzz_1e21_V_per_m2": -2.82, "asymmetry": 0.0}}}, "structure": {"cell": {"a": 4.003, "c": 7.567}, "sites": [["Pt", "4d", 0, 0.5, 0.25], ["Ni", "2a", 0, 0, 0], ["Sn", "2b", 0, 0, 0.5]], "relaxed_in": "r²SCAN", "starting_structure": "a calculated one from the Alexandria database"}, "ground_state": {"method": "r²SCAN", "program": "our DFT code", "energy_above_hull_meV_per_atom": 60, "magnetic_order": "antiferromagnetic", "kind_of_order_is_decided_in_this_method": false}, "notes_on_the_results": {"notes": ["By Löwdin's projections in our DFT code, Pt's d orbitals hold 9.10 electrons, and dxy + dx²−y² − (dxz + dyz)/2 − dz² is −0.01, with z along the axis of Vzz. These counts move charge from anions to cations, so they compare only between sites with like neighbours, and to about 0.03 electron. A positive imbalance makes Vzz more positive, but uneven p orbitals, which aren't counted, often outweigh it.", "The gradient at Pt is what is left of large parts that cancel.", "The gradient at Ni is less sure than the known error says. In our repeats of gradients over 0.3 × 10²¹ V/m² that passed our other checks, our DFT code's and VASP's sizes differed by over a quarter at 17 of 48 sites of Ni, against 4% of the sites of most other elements.", "At Ni and Sn, a coarser mesh of k-points may change the gradient by up to a quarter, or by 0.04 × 10²¹ V/m² where it is small.", "The remaining notes are on the crystal's structure and ground state.", "Another structure of this formula, one built by analogy with a form of Pt₂NiGe, in space group P4/mmm, lies 40 meV per atom below the crystal.", "The magnetic order is undecided, since the lowest states are too close to rank with confidence. Only some starts reach its moments, and DFT often gives such a metal moments that the real one lacks, so this one's may not be real."]}, "run_times": {"this_property": ["Our DFT code, r²SCAN single point with electric field gradients (8 atoms, 3,150 k-points, spin-polarised): 65 s on 16 vCPUs (Intel Xeon).", "Our DFT code, r²SCAN single point with electric field gradients on a coarser k-mesh as a check (8 atoms, 1,452 k-points, spin-polarised): 1.7 min on 4 vCPUs (Intel Xeon).", "Our DFT code, r²SCAN single point (8 atoms, 1,728 k-points, spin-polarised): 37 s on 16 vCPUs (Intel Xeon).", "Together these used 34 vCPU-minutes."]}}